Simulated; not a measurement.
{"formula": "CaTcCl6", "space_group": "C2/m", "property": "Bader charges", "method": {"name": "r²SCAN+rVV10, with Bader's analysis of the density", "program": "our DFT code", "known_error": "In our tests on over 100 crystals, our DFT code's and VASP's mean charges of an element differed by 0.01 e in the median, and by about 0.3 e at most, in perchlorates, where our DFT code's match a calculation with all the electrons."}, "notes": ["A Bader charge is not an oxidation state: in a salt it's usually smaller, and in an alloy it also counts how the atoms share the space.", "Our own script averages the atoms' charges, and gives any maximum of the density on a bond between two like atoms of a non-metal or metalloid to those atoms.", "The remaining notes are on the crystal's structure and ground state.", "Without a U, the gap in r²SCAN+rVV10 of a compound with moments on an open d shell can be several times too narrow.", "r²SCAN+rVV10 can choose the wrong magnetic order, or give one to a crystal that really has none."], "structure": {"cell": {"a": 7.801, "b": 9.757, "c": 6.778, "beta": 113.49}, "sites": [["Ca", "2a", 0, 0, 0], ["Tc", "2c", 0, 0, 0.5], ["Cl", "4i", 0.266, 0, 0.4169], ["Cl", "8j", 0.1326, 0.1695, 0.7678]], "relaxed_in": "r²SCAN+rVV10", "starting_structure": "a calculated one from the Alexandria database"}, "values": {"mean_charges_e": {"Ca": 1.61, "Tc": 1.71, "Cl": -0.55}, "mean_basin_volumes_Å3": {"Ca": 14.0, "Tc": 12.3, "Cl": 31.8}}, "ground_state": {"method": "r²SCAN+rVV10", "program": "our DFT code", "energy_above_hull_meV_per_atom": 53, "magnetic_order": "antiferromagnetic"}, "notes_on_the_results": {"notes": ["The basins leave out 8% of the cell, where the density is under 0.001 electrons per bohr³."]}, "run_times": {"this_property": ["Our DFT code, r²SCAN+rVV10 single point with Bader charges (16 atoms, 96 k-points, spin-polarised): 45 s on 16 vCPUs (Intel Xeon)."]}}